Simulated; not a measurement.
{"formula": "Ca2AgIn5", "space_group": "I4/mmm", "property": "Bader charges", "method": {"name": "r²SCAN, with Bader's analysis of the density", "program": "our DFT code", "known_error": "In our tests on over 100 crystals, our DFT code's and VASP's mean charges of an element differed by 0.01 e in the median, and by about 0.3 e at most, in perchlorates, where our DFT code's match a calculation with all the electrons."}, "notes": ["Sites are numbered by element in the order of the structure's list, and are given only where an element's atoms differ by 0.05 e or more.", "A Bader charge is not an oxidation state: in a salt it's usually smaller, and in an alloy it also counts how the atoms share the space.", "Our own script averages the atoms' charges, and gives any maximum of the density on a bond between two like atoms of a non-metal or metalloid to those atoms.", "Electrons between the atoms, as in an electride, count as an atom's unless the density has a maximum there."], "structure": {"cell": {"a": 6.506, "c": 9.34}, "sites": [["Ca", "4c", 0, 0.5, 0], ["Ag", "2a", 0, 0, 0], ["In", "2b", 0, 0, 0.5], ["In", "8f", 0.25, 0.25, 0.25]], "relaxed_in": "r²SCAN", "starting_structure": "a calculated one from the Alexandria database"}, "values": {"mean_charges_e": {"Ca": 1.31, "Ag": -0.58, "In": -0.41}, "charges_of_unlike_sites_e": {"In1": -0.47, "In2": -0.39}, "mean_basin_volumes_Å3": {"Ca": 14.2, "Ag": 26.5, "In": 28.5}}, "ground_state": {"method": "r²SCAN", "program": "our DFT code", "energy_above_hull_meV_per_atom": 103, "magnetic_order": "none"}, "run_times": {"this_property": ["Our DFT code, r²SCAN single point with Bader charges (8 atoms, 432 k-points): 33 s on 4 vCPUs (Intel Xeon)."]}}